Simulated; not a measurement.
{"material": "amorphous Nb₀.₇Ba₀.₃O₂.₀₅ on Ge", "family": "amorphous insulators on silicon, germanium and other cubic channels", "design": {"channel": "Ge", "host": "Nb", "guest": "Ba", "share": 0.3, "nitrogen": 0}, "what": "one periodic stack of amorphous Nb₀.₇Ba₀.₃O₂.₀₅ and Ge(001), with two interfaces", "formula": "Ba12Nb28Ge88O98", "method": "A stack is periodic, with two abrupt interfaces on Ge(001), and has no native oxide, interlayer, hydrogen or fixed charge. The insulator has just enough extra anions to take the electrons of the faces' cut bonds. The insulator was melted and quenched between the faces by the learned potential PET-MAD, with every mass set to 25 u, under restraints that keep the channel whole, its back bonds free of anions, the anions apart and the film unpolarised. Then r²SCAN relaxed it for up to about eight steps at one k-point, with the channel's inner planes held, and lined up the two sides by the potentials at their atoms. The insulator's edges are medians over 6 cells of the glass alone, which PET-MAD quenched and r²SCAN relaxed. They are from PBE0 with 1/ε∞ of exact exchange, in one snapshot of PET-MAD's zero-point and 300 K vibrations. The channel's edges are HSE06's at r²SCAN's lattice, with the valence edge raised as spin–orbit coupling raises r²SCAN's. The code is our DFT code, but for the channel's lattice and spin–orbit shift and the glass's ε∞, which are VASP's.", "check_against_measurements": {"summary": "This method failed its check, against internal photoemission from one group on 12 channels and photoemission from seven groups on silicon. Between channels, a change in the insulator's conduction edge over the channel's valence edge was 0.68 eV off (root mean square), where 0.5 was allowed and predicting no change gives 0.70. A change of insulator was 0.69 eV off for electrons, against 0.64, and 0.87 for holes, against 0.92. Without silica, both were about twice as far off as predicting no change. Against internal photoemission, the conduction edges of insulators other than silica lay 0.5 eV too low on silicon, on average, and 0.5 eV too high on germanium. Barriers for holes were 0.7 eV too high on average, and Al₂O₃'s and HfO₂'s on silicon 0.9 to 2.3 eV too high. Nine of the alloy channels weren't compared, SiGe among them. The channel's gap, which the barrier for electrons subtracts, is unchecked, as are the density, the permittivity and the bonds.", "properties": {}}, "caveats": ["The potential feels no long-range field, and it sets where the ions near the interface end up, and so the interface's dipole. Melting eight pairs again in r²SCAN moved their mean barriers by up to 0.7 eV, and the standard errors leave that out.", "A stack has a gap if r²SCAN gives it over 0.3 eV at its one k-point. The others are averaged in, and the mean is unsound if they are the majority.", "By our own rule, a cell is partly crystallised if its cations' strongest Bragg peak is over half a perfect crystal's. Glassy ones have 0.15 to 0.4 of it, and some lie between.", "The hybrid's gaps of these glasses can miss those of real films by about 2 eV either way. Silica's is 9.9 eV against a measured 8.9 (Afanas'ev and Stesmans, 2000)."], "this_stack": {"electron_barrier_ev": 1.816, "hole_barrier_ev": 3.232, "r2scan_gap_at_one_k_point_ev": 0.857}, "mean_of_all_stacks": {"electron_barrier_ev": 1.734, "hole_barrier_ev": 3.314, "percent_with_a_gap": 100.0}, "partly_crystallised": false, "strongest_bragg_peak_of_the_cations": 0.261, "mean_atom_of_the_channel_faces": {"bonds_to_insulator_anions": 2.0, "bonds_to_insulator_cations": 0.0, "bonds_along_the_face": 0.0, "share_with_under_four_bonds": 0.062}, "largest_force_left_ev_angstrom": 0.111, "quench_ps": 13.8, "structure_from_learned_potential": {"lattice_angstrom": [[11.361, 0.0, 0.0], [0.0, 11.361, 0.0], [0.0, 0.0, 36.224]], "sites_fractional": [["Ge", 0.9966, 0.9847, 0.3954], ["Ge", 0.2659, 0.2732, 0.3924], ["Ge", 0.9827, 0.4858, 0.3934], ["Ge", 0.2771, 0.7873, 0.3936], ["Ge", 0.4842, 0.9892, 0.3924], ["Ge", 0.7689, 0.2812, 0.3959], ["Ge", 0.4879, 0.4722, 0.39], ["Ge", 0.7848, 0.7793, 0.3893], ["Ge", 0.1249, 0.3806, 0.3537], ["Ge", 0.3754, 0.1284, 0.3535], ["Ge", 0.1258, 0.8771, 0.3527], ["Ge", 0.3784, 0.6296, 0.3565], ["Ge", 0.6323, 0.3736, 0.3511], ["Ge", 0.8784, 0.1283, 0.3585], ["Ge", 0.6252, 0.8767, 0.3543], ["Ge", 0.8824, 0.6287, 0.3524], ["Ge", 0.0004, 0.2494, 0.3158], ["Ge", 0.2507, 0.0029, 0.3143], ["Ge", 0.0056, 0.751, 0.3133], ["Ge", 0.2516, 0.5065, 0.3153], ["Ge", 0.5017, 0.2501, 0.3138], ["Ge", 0.7514, 0.0062, 0.3162], ["Ge", 0.5028, 0.7493, 0.315], ["Ge", 0.753, 0.5051, 0.3139], ["Ge", 0.125, 0.125, 0.2744], ["Ge", 0.375, 0.375, 0.2744], ["Ge", 0.125, 0.625, 0.2744], ["Ge", 0.375, 0.875, 0.2744], ["Ge", 0.625, 0.125, 0.2744], ["Ge", 0.875, 0.375, 0.2744], ["Ge", 0.625, 0.625, 0.2744], ["Ge", 0.875, 0.875, 0.2744], ["Ge", 0.0, 0.0, 0.2352], ["Ge", 0.25, 0.25, 0.2352], ["Ge", 0.0, 0.5, 0.2352], ["Ge", 0.25, 0.75, 0.2352], ["Ge", 0.5, 0.0, 0.2352], ["Ge", 0.75, 0.25, 0.2352], ["Ge", 0.5, 0.5, 0.2352], ["Ge", 0.75, 0.75, 0.2352], ["Ge", 0.125, 0.375, 0.196], ["Ge", 0.375, 0.125, 0.196], ["Ge", 0.125, 0.875, 0.196], ["Ge", 0.375, 0.625, 0.196], ["Ge", 0.625, 0.375, 0.196], ["Ge", 0.875, 0.125, 0.196], ["Ge", 0.625, 0.875, 0.196], ["Ge", 0.875, 0.625, 0.196], ["Ge", 0.0, 0.25, 0.1568], ["Ge", 0.25, 0.0, 0.1568], ["Ge", 0.0, 0.75, 0.1568], ["Ge", 0.25, 0.5, 0.1568], ["Ge", 0.5, 0.25, 0.1568], ["Ge", 0.75, 0.0, 0.1568], ["Ge", 0.5, 0.75, 0.1568], ["Ge", 0.75, 0.5, 0.1568], ["Ge", 0.125, 0.125, 0.1176], ["Ge", 0.375, 0.375, 0.1176], ["Ge", 0.125, 0.625, 0.1176], ["Ge", 0.375, 0.875, 0.1176], ["Ge", 0.625, 0.125, 0.1176], ["Ge", 0.875, 0.375, 0.1176], ["Ge", 0.625, 0.625, 0.1176], ["Ge", 0.875, 0.875, 0.1176], ["Ge", 0.9966, 0.0029, 0.0781], ["Ge", 0.2526, 0.2473, 0.0765], ["Ge", 0.9949, 0.5039, 0.077], ["Ge", 0.2521, 0.7488, 0.0798], ["Ge", 0.4986, 0.0041, 0.0771], ["Ge", 0.7463, 0.2529, 0.0797], ["Ge", 0.5025, 0.4995, 0.0771], ["Ge", 0.7523, 0.7507, 0.0749], ["Ge", 0.1159, 0.3687, 0.0401], ["Ge", 0.3856, 0.1332, 0.0348], ["Ge", 0.1267, 0.8723, 0.0425], ["Ge", 0.3801, 0.6316, 0.0397], ["Ge", 0.6189, 0.3658, 0.0381], ["Ge", 0.8521, 0.1154, 0.0408], ["Ge", 0.6261, 0.8835, 0.0369], ["Ge", 0.8732, 0.6251, 0.0328], ["Ge", 0.9658, 0.2571, 0.0028], ["Ge", 0.2639, 0.9819, 0.0032], ["Ge", 0.0288, 0.7413, 0.9972], ["Ge", 0.2293, 0.5193, 0.0066], ["Ge", 0.5207, 0.2424, 0.9886], ["Ge", 0.7039, 0.0057, 0.9846], ["Ge", 0.479, 0.7781, 0.9979], ["Ge", 0.76, 0.4699, 0.9967], ["Nb", 0.5376, 0.8731, 0.8022], ["Nb", 0.6005, 0.6628, 0.4508], ["O", 0.0137, 0.8319, 0.958], ["Nb", 0.8883, 0.5535, 0.8123], ["Nb", 0.3472, 0.4264, 0.6645], ["O", 0.3844, 0.4073, 0.8517], ["O", 0.8182, 0.587, 0.8621], ["O", 0.7949, 0.784, 0.6258], ["O", 0.9856, 0.9365, 0.7761], ["O", 0.5116, 0.6896, 0.8794], ["O", 0.1297, 0.6233, 0.9826], ["O", 0.9298, 0.5447, 0.6874], ["O", 0.9708, 0.4132, 0.8344], ["O", 0.5262, 0.728, 0.9547], ["O", 0.6301, 0.1147, 0.5042], ["Nb", 0.1979, 0.8938, 0.6738], ["Nb", 0.6547, 0.64, 0.8504], ["O", 0.629, 0.5788, 0.6152], ["Nb", 0.1646, 0.5356, 0.9238], ["Nb", 0.0341, 0.0083, 0.5883], ["Nb", 0.5099, 0.7257, 0.5459], ["O", 0.7475, 0.7026, 0.4303], ["O", 0.6036, 0.9606, 0.8717], ["O", 0.0767, 0.0177, 0.4335], ["O", 0.7084, 0.7524, 0.8939], ["O", 0.1998, 0.4345, 0.7921], ["O", 0.6234, 0.4614, 0.8658], ["O", 0.1105, 0.8924, 0.6143], ["O", 0.8094, 0.0434, 0.8266], ["O", 0.2105, 0.263, 0.4382], ["Nb", 0.0957, 0.6411, 0.6723], ["O", 0.8737, 0.9658, 0.5718], ["O", 0.3523, 0.2857, 0.644], ["O", 0.6919, 0.2549, 0.437], ["O", 0.8893, 0.0298, 0.6457], ["O", 0.2743, 0.6456, 0.9057], ["O", 0.3923, 0.3604, 0.4082], ["Nb", 0.0525, 0.3261, 0.7965], ["Nb", 0.4982, 0.6298, 0.636], ["O", 0.3928, 0.8057, 0.526], ["Nb", 0.3584, 0.5231, 0.8134], ["O", 0.3862, 0.843, 0.8235], ["O", 0.7615, 0.3791, 0.7188], ["O", 0.4934, 0.376, 0.788], ["Ba", 0.2739, 0.2074, 0.876], ["O", 0.0462, 0.799, 0.686], ["O", 0.2586, 0.8842, 0.7181], ["O", 0.7553, 0.0223, 0.7506], ["Nb", 0.7429, 0.894, 0.5952], ["O", 0.1909, 0.4829, 0.677], ["O", 0.6154, 0.9727, 0.6208], ["Nb", 0.8833, 0.0566, 0.7789], ["O", 0.4986, 0.7574, 0.4306], ["O", 0.537, 0.8109, 0.7571], ["O", 0.049, 0.5438, 0.4345], ["O", 0.4723, 0.3108, 0.5709], ["Nb", 0.5044, 0.9251, 0.6579], ["O", 0.269, 0.6402, 0.8336], ["O", 0.8748, 0.3879, 0.4107], ["Ba", 0.2935, 0.1808, 0.5855], ["O", 0.5388, 0.7649, 0.6695], ["O", 0.6296, 0.941, 0.9468], ["O", 0.227, 0.7386, 0.4384], ["Ba", 0.2164, 0.7059, 0.5821], ["Nb", 0.5527, 0.3431, 0.8349], ["Nb", 0.9161, 0.4077, 0.7154], ["O", 0.6037, 0.6755, 0.5019], ["O", 0.8842, 0.3766, 0.9829], ["O", 0.2784, 0.4672, 0.9634], ["Nb", 0.574, 0.8386, 0.9093], ["O", 0.7022, 0.4944, 0.9535], ["Ba", 0.1651, 0.788, 0.7793], ["O", 0.6647, 0.7827, 0.8228], ["O", 0.6904, 0.4246, 0.5525], ["O", 0.2873, 0.4871, 0.4701], ["O", 0.5047, 0.5966, 0.8164], ["O", 0.1764, 0.8447, 0.8645], ["O", 0.342, 0.3811, 0.7171], ["O", 0.3497, 0.9197, 0.4085], ["Nb", 0.9889, 0.1306, 0.6708], ["O", 0.5459, 0.0169, 0.6948], ["O", 0.1313, 0.6522, 0.5089], ["O", 0.2347, 0.722, 0.6571], ["Nb", 0.3236, 0.3123, 0.4762], ["Nb", 0.6698, 0.1055, 0.8517], ["Ba", 0.4906, 0.5143, 0.928], ["Nb", 0.5398, 0.412, 0.5404], ["O", 0.1304, 0.0173, 0.548], ["O", 0.179, 0.0208, 0.9642], ["O", 0.8522, 0.9999, 0.9712], ["O", 0.0635, 0.1509, 0.6111], ["O", 0.5594, 0.5128, 0.4315], ["O", 0.932, 0.222, 0.7795], ["O", 0.9442, 0.0879, 0.7166], ["Nb", 0.2165, 0.4705, 0.7385], ["O", 0.4921, 0.5163, 0.6776], ["O", 0.3954, 0.157, 0.4679], ["O", 0.3603, 0.537, 0.622], ["O", 0.4044, 0.8755, 0.9015], ["O", 0.13, 0.6098, 0.7288], ["O", 0.9767, 0.6843, 0.8118], ["Nb", 0.5694, 0.1766, 0.4656], ["O", 0.8853, 0.8801, 0.4083], ["O", 0.4591, 0.5631, 0.5464], ["O", 0.7395, 0.1784, 0.8885], ["O", 0.5633, 0.0478, 0.4295], ["Ba", 0.5725, 0.5783, 0.7451], ["Ba", 0.5955, 0.1891, 0.7465], ["Nb", 0.3156, 0.7769, 0.8698], ["O", 0.1368, 0.2207, 0.8213], ["O", 0.0077, 0.1852, 0.9616], ["Ba", 0.2305, 0.9829, 0.479], ["O", 0.3625, 0.8747, 0.9853], ["O", 0.9275, 0.4737, 0.7666], ["O", 0.3421, 0.5697, 0.7608], ["Ba", 0.9472, 0.7851, 0.8819], ["O", 0.9525, 0.298, 0.6743], ["O", 0.0146, 0.5835, 0.9159], ["Ba", 0.8386, 0.5111, 0.6171], ["Nb", 0.1729, 0.6027, 0.4647], ["O", 0.7276, 0.5733, 0.7998], ["O", 0.4534, 0.7453, 0.5975], ["O", 0.6549, 0.8173, 0.5594], ["Ba", 0.8563, 0.3916, 0.9049], ["O", 0.4999, 0.3401, 0.4902], ["O", 0.2517, 0.2803, 0.5177], ["O", 0.0856, 0.3523, 0.739], ["O", 0.0439, 0.6106, 0.6251], ["O", 0.5066, 0.2018, 0.8591], ["Ba", 0.8302, 0.884, 0.6987], ["O", 0.1378, 0.0507, 0.6749], ["O", 0.5612, 0.0335, 0.7997], ["O", 0.3463, 0.9478, 0.6454], ["Nb", 0.0107, 0.0135, 0.9511], ["O", 0.003, 0.0111, 0.9031], ["O", 0.678, 0.2491, 0.8159], ["O", 0.6553, 0.153, 0.9864], ["O", 0.1659, 0.3968, 0.9]]}, "structure_after_r2scan": {"lattice_angstrom": [[11.361, 0.0, 0.0], [0.0, 11.361, 0.0], [0.0, 0.0, 36.224]], "sites_fractional": [["Ge", 0.9978, 0.9846, 0.394], ["Ge", 0.2686, 0.2728, 0.3912], ["Ge", 0.9814, 0.4819, 0.3921], ["Ge", 0.2739, 0.784, 0.391], ["Ge", 0.4863, 0.9837, 0.3927], ["Ge", 0.7669, 0.2798, 0.3937], ["Ge", 0.4882, 0.4735, 0.3901], ["Ge", 0.7883, 0.7775, 0.3891], ["Ge", 0.1258, 0.3785, 0.3532], ["Ge", 0.3782, 0.1257, 0.3543], ["Ge", 0.1245, 0.8768, 0.3515], ["Ge", 0.3791, 0.6283, 0.3562], ["Ge", 0.6304, 0.3756, 0.3508], ["Ge", 0.8788, 0.1278, 0.3581], ["Ge", 0.6277, 0.8745, 0.3547], ["Ge", 0.8827, 0.627, 0.3521], ["Ge", 0.9996, 0.2485, 0.3149], ["Ge", 0.2519, 0.0029, 0.3138], ["Ge", 0.0048, 0.75, 0.3124], ["Ge", 0.2514, 0.5059, 0.3146], ["Ge", 0.5007, 0.2499, 0.3135], ["Ge", 0.7518, 0.0054, 0.3157], ["Ge", 0.5035, 0.7497, 0.3146], ["Ge", 0.7525, 0.5047, 0.3131], ["Ge", 0.125, 0.125, 0.2744], ["Ge", 0.375, 0.375, 0.2744], ["Ge", 0.125, 0.625, 0.2744], ["Ge", 0.375, 0.875, 0.2744], ["Ge", 0.625, 0.125, 0.2744], ["Ge", 0.875, 0.375, 0.2744], ["Ge", 0.625, 0.625, 0.2744], ["Ge", 0.875, 0.875, 0.2744], ["Ge", 0.0, 0.0, 0.2352], ["Ge", 0.25, 0.25, 0.2352], ["Ge", 0.0, 0.5, 0.2352], ["Ge", 0.25, 0.75, 0.2352], ["Ge", 0.5, 0.0, 0.2352], ["Ge", 0.75, 0.25, 0.2352], ["Ge", 0.5, 0.5, 0.2352], ["Ge", 0.75, 0.75, 0.2352], ["Ge", 0.125, 0.375, 0.196], ["Ge", 0.375, 0.125, 0.196], ["Ge", 0.125, 0.875, 0.196], ["Ge", 0.375, 0.625, 0.196], ["Ge", 0.625, 0.375, 0.196], ["Ge", 0.875, 0.125, 0.196], ["Ge", 0.625, 0.875, 0.196], ["Ge", 0.875, 0.625, 0.196], ["Ge", 0.0, 0.25, 0.1568], ["Ge", 0.25, 0.0, 0.1568], ["Ge", 0.0, 0.75, 0.1568], ["Ge", 0.25, 0.5, 0.1568], ["Ge", 0.5, 0.25, 0.1568], ["Ge", 0.75, 0.0, 0.1568], ["Ge", 0.5, 0.75, 0.1568], ["Ge", 0.75, 0.5, 0.1568], ["Ge", 0.125, 0.125, 0.1176], ["Ge", 0.375, 0.375, 0.1176], ["Ge", 0.125, 0.625, 0.1176], ["Ge", 0.375, 0.875, 0.1176], ["Ge", 0.625, 0.125, 0.1176], ["Ge", 0.875, 0.375, 0.1176], ["Ge", 0.625, 0.625, 0.1176], ["Ge", 0.875, 0.875, 0.1176], ["Ge", 0.0023, 0.9962, 0.0786], ["Ge", 0.2515, 0.2487, 0.0774], ["Ge", 0.9927, 0.5051, 0.0776], ["Ge", 0.2553, 0.7456, 0.0805], ["Ge", 0.4945, 0.0055, 0.0778], ["Ge", 0.7436, 0.2467, 0.077], ["Ge", 0.5044, 0.497, 0.0772], ["Ge", 0.7509, 0.7494, 0.0761], ["Ge", 0.1204, 0.3765, 0.0409], ["Ge", 0.3823, 0.1368, 0.0355], ["Ge", 0.1298, 0.8658, 0.0427], ["Ge", 0.3805, 0.6291, 0.0391], ["Ge", 0.6132, 0.3613, 0.0364], ["Ge", 0.8795, 0.1218, 0.0386], ["Ge", 0.6192, 0.8782, 0.0395], ["Ge", 0.8664, 0.6212, 0.0335], ["Ge", 0.9776, 0.2712, 0.002], ["Ge", 0.2637, 0.9805, 0.0049], ["Ge", 0.0202, 0.7372, 0.001], ["Ge", 0.2277, 0.5235, 0.0063], ["Ge", 0.5139, 0.2364, 0.9875], ["Ge", 0.6932, 0.996, 0.9881], ["Ge", 0.4765, 0.7776, 0.999], ["Ge", 0.7563, 0.4679, 0.9963], ["Nb", 0.5183, 0.873, 0.8015], ["Nb", 0.604, 0.668, 0.4499], ["O", 0.9849, 0.8354, 0.9643], ["Nb", 0.8711, 0.5458, 0.8074], ["Nb", 0.3317, 0.4132, 0.6627], ["O", 0.3658, 0.406, 0.8508], ["O", 0.8049, 0.5825, 0.8583], ["O", 0.7957, 0.7628, 0.626], ["O", 0.9569, 0.9213, 0.772], ["O", 0.5031, 0.689, 0.8788], ["O", 0.1229, 0.6248, 0.9829], ["O", 0.9173, 0.5242, 0.6819], ["O", 0.949, 0.4049, 0.8303], ["O", 0.5266, 0.7327, 0.9552], ["O", 0.6257, 0.1236, 0.5045], ["Nb", 0.1849, 0.8765, 0.6698], ["Nb", 0.6417, 0.6359, 0.8477], ["O", 0.617, 0.5621, 0.6153], ["Nb", 0.152, 0.5367, 0.9247], ["Nb", 0.0381, 0.9888, 0.5811], ["Nb", 0.5138, 0.7341, 0.5467], ["O", 0.7539, 0.7001, 0.4306], ["O", 0.5952, 0.961, 0.8732], ["O", 0.0812, 0.0174, 0.4315], ["O", 0.7002, 0.7457, 0.8912], ["O", 0.1813, 0.4251, 0.7903], ["O", 0.6074, 0.462, 0.8642], ["O", 0.1124, 0.8758, 0.6088], ["O", 0.7916, 0.0439, 0.8241], ["O", 0.2099, 0.2658, 0.4367], ["Nb", 0.0773, 0.6257, 0.6683], ["O", 0.8809, 0.9353, 0.5683], ["O", 0.3371, 0.2722, 0.6419], ["O", 0.6872, 0.248, 0.4341], ["O", 0.8518, 0.0039, 0.6402], ["O", 0.267, 0.6385, 0.905], ["O", 0.3959, 0.3579, 0.4077], ["Nb", 0.0339, 0.3159, 0.7934], ["Nb", 0.4866, 0.6157, 0.6353], ["O", 0.3971, 0.8182, 0.5282], ["Nb", 0.337, 0.5202, 0.8122], ["O", 0.3695, 0.8433, 0.8244], ["O", 0.7485, 0.3565, 0.7149], ["O", 0.47, 0.3722, 0.7869], ["Ba", 0.2565, 0.2165, 0.8745], ["O", 0.0272, 0.7823, 0.6809], ["O", 0.2393, 0.8702, 0.7152], ["O", 0.7301, 0.013, 0.7493], ["Nb", 0.7539, 0.8885, 0.6004], ["O", 0.1752, 0.4698, 0.6749], ["O", 0.613, 0.9505, 0.6259], ["Nb", 0.8614, 0.0473, 0.7755], ["O", 0.5105, 0.7647, 0.4268], ["O", 0.5084, 0.8128, 0.7564], ["O", 0.0457, 0.5414, 0.4333], ["O", 0.4746, 0.3143, 0.5691], ["Nb", 0.492, 0.9055, 0.659], ["O", 0.2524, 0.6404, 0.8328], ["O", 0.8719, 0.3859, 0.4094], ["Ba", 0.2939, 0.1793, 0.58], ["O", 0.5248, 0.744, 0.6719], ["O", 0.6626, 0.9299, 0.9457], ["O", 0.2246, 0.7392, 0.4365], ["Ba", 0.2184, 0.6845, 0.5793], ["Nb", 0.5347, 0.3432, 0.833], ["Nb", 0.9008, 0.389, 0.7111], ["O", 0.5997, 0.688, 0.501], ["O", 0.882, 0.377, 0.9817], ["O", 0.2699, 0.4676, 0.9629], ["Nb", 0.5717, 0.8351, 0.9091], ["O", 0.6971, 0.4929, 0.9532], ["Ba", 0.1498, 0.7779, 0.7757], ["O", 0.6458, 0.781, 0.8207], ["O", 0.6896, 0.4325, 0.5483], ["O", 0.288, 0.4913, 0.4668], ["O", 0.4849, 0.5921, 0.8153], ["O", 0.1659, 0.8426, 0.8692], ["O", 0.3252, 0.3716, 0.7158], ["O", 0.3481, 0.9153, 0.4056], ["Nb", 0.9605, 0.1051, 0.6648], ["O", 0.524, 0.9989, 0.6962], ["O", 0.1308, 0.6495, 0.5073], ["O", 0.2215, 0.7057, 0.6558], ["Nb", 0.3211, 0.3164, 0.4746], ["Nb", 0.6551, 0.1072, 0.8504], ["Ba", 0.4834, 0.5172, 0.9277], ["Nb", 0.5372, 0.4173, 0.538], ["O", 0.1414, 0.0136, 0.5432], ["O", 0.1737, 0.0089, 0.9647], ["O", 0.8529, 0.0252, 0.995], ["O", 0.0421, 0.1268, 0.6078], ["O", 0.5587, 0.5181, 0.4315], ["O", 0.9174, 0.2109, 0.7738], ["O", 0.9151, 0.0639, 0.7109], ["Nb", 0.198, 0.4613, 0.736], ["O", 0.4751, 0.5011, 0.6768], ["O", 0.3905, 0.1595, 0.4688], ["O", 0.3478, 0.5239, 0.6205], ["O", 0.4001, 0.8676, 0.9027], ["O", 0.1115, 0.5995, 0.7261], ["O", 0.9628, 0.6743, 0.808], ["Nb", 0.5654, 0.1769, 0.4647], ["O", 0.8861, 0.8812, 0.4075], ["O", 0.4604, 0.5682, 0.5457], ["O", 0.726, 0.1836, 0.8863], ["O", 0.5532, 0.0378, 0.4327], ["Ba", 0.5442, 0.5828, 0.7425], ["Ba", 0.572, 0.1825, 0.7436], ["Nb", 0.3055, 0.7746, 0.8707], ["O", 0.1148, 0.2117, 0.8198], ["O", 0.0091, 0.1829, 0.9631], ["Ba", 0.2396, 0.9738, 0.4753], ["O", 0.3706, 0.8843, 0.9858], ["O", 0.9058, 0.466, 0.7617], ["O", 0.3192, 0.5651, 0.7597], ["Ba", 0.9335, 0.7806, 0.8814], ["O", 0.9398, 0.2715, 0.6719], ["O", 0.0034, 0.5909, 0.9176], ["Ba", 0.8283, 0.5147, 0.6059], ["Nb", 0.1701, 0.603, 0.4624], ["O", 0.7087, 0.5727, 0.7966], ["O", 0.4477, 0.7374, 0.5989], ["O", 0.6526, 0.8197, 0.5641], ["Ba", 0.8474, 0.3947, 0.9024], ["O", 0.4969, 0.3445, 0.4883], ["O", 0.2493, 0.2963, 0.5171], ["O", 0.0696, 0.3422, 0.7367], ["O", 0.0377, 0.5968, 0.6201], ["O", 0.4925, 0.2035, 0.8587], ["Ba", 0.8133, 0.8612, 0.7002], ["O", 0.108, 0.0272, 0.6709], ["O", 0.5425, 0.0334, 0.8005], ["O", 0.3341, 0.9316, 0.6448], ["Nb", 0.0074, 0.0104, 0.9567], ["O", 0.9804, 0.0045, 0.9097], ["O", 0.6597, 0.2503, 0.814], ["O", 0.646, 0.1426, 0.9886], ["O", 0.1419, 0.3969, 0.9017]]}, "definitions": "The barrier for holes is the channel's valence edge less the insulator's, and that for electrons is the insulator's conduction edge less the channel's. By our own rule, the glass's valence edge passes over one filled level for every 20 anions, which in oxides usually puts it 0.2 to 0.7 eV under the highest, and with nitrogen can put it further. Its conduction edge passes over up to as many empty levels that are spread over fewer than ten atoms.", "run_times": ["r²SCAN and HSE06 on the channel's crystal in our DFT code (8 atoms): 44 s on 16 vCPUs (Intel Xeon).", "melt, quench and vibrations of the glass with PET-MAD, 6 runs (97 atoms): 1,991 to 2,211 s each on 4 vCPUs (AMD EPYC).", "r²SCAN relaxation of the glass in our DFT code, 6 runs (97 atoms): 237 to 617 s each on 16 vCPUs (AMD EPYC, Intel Xeon).", "levels of the glass in our DFT code, once with HSE06 and twice with dielectric-dependent PBE0, 6 runs (97 atoms): 329 to 655 s each on 16 vCPUs (AMD EPYC, Intel Xeon).", "melt and quench of the insulator on the channel with PET-MAD, 10 runs (226 atoms): 561 to 2,130 s each on 16 vCPUs (AMD EPYC, Intel Xeon).", "r²SCAN relaxation of the stack in our DFT code, 10 runs (226 atoms): 341 to 716 s each on 16 vCPUs (AMD EPYC, Intel Xeon)."]}